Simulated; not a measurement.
{"formula": "LaMgIr4", "space_group": "F-43m", "property": "orbital make-up of the electronic states", "method": {"name": "r²SCAN, with Löwdin's projections of the states", "program": "our DFT code", "known_error": "In our tests on 61 crystals, our DFT code and VASP agreed within 0.05 eV on a centre and 1 point on a share nine times in ten, but another choice of orbitals often changes a share by 10 to 60% of itself, and typically moves a centre by 0.1 eV, or by 0.3 for an early metal's d and 0.7 for a metal's p."}, "notes": ["Our DFT code projects the states on free atoms' orbitals, made orthogonal by Löwdin's method, and our own script averages over energy, so counts and shares are approximate.", "A shell's centre is the mean energy of the middle 80% of its filled states, over all its element's atoms, and its marks are the means around their 10% and 90% points. Its count includes its share of the bonds, so a formally empty shell has one too.", "Energies are from the Fermi level, and states are counted down to −12 eV, or −17 for La 5d. A shell may have gaps between its marks, so its centre is a mean and needn't be a level. Weight in a distant band can pull a mark far out, and the centre too.", "Densities of states are of both spins, and are converged to about 5%, except beside narrow peaks and in dips. Those at the Fermi level are averaged over about 0.1 eV, so beside a steep edge they take in its tail.", "The rest of the states lies in shells that aren't named, such as most elements' outer s, or in no orbital, as between the atoms. Most metals' empty p shells aren't projected on, so their neighbours' counts and shares take in part of that weight.", "The d shell of La is wide enough to take in part of the neighbours' states, so its weight in the filled states and at the Fermi level can be too high.", "The f shell of La is empty in the free atom, so its count is mixed in from other states, and its weight in the filled states and at the Fermi level depends much on the projection.", "These states are calculated without spin–orbit coupling, which would split Ir 5d."], "values": {"filled_shells": {"La 5d": {"electrons_per_atom": 2.5, "centre_eV": -3.06, "lower_mark_eV": -5.5, "upper_mark_eV": -0.9}, "La 4f": {"electrons_per_atom": 0.2, "centre_eV": -1.95, "lower_mark_eV": -4.4, "upper_mark_eV": -0.4}, "Ir 5d": {"electrons_per_atom": 8.0, "centre_eV": -2.8, "lower_mark_eV": -5.2, "upper_mark_eV": -0.6}}, "states_at_the_fermi_level_per_eV_per_atom": 1.12, "mean_states_per_eV_per_atom_in_ranges_from_the_fermi_level": {"−1.5 to 0 eV": 1.13, "−0.3 to 0 eV": 1.03, "0 to 0.3 eV": 0.7, "0 to 1.5 eV": 0.55}, "shares_at_the_fermi_level_percent": {"Ir 5d": 85, "La 5d": 8, "La 4f": 1, "the rest": 6}, "states_at_the_fermi_level_per_eV_per_atom_of_its_element": {"La 5d": 0.55, "La 4f": 0.076, "Ir 5d": 1.43}}, "structure": {"cell": {"a": 7.545}, "sites": [["La", "4a", 0, 0, 0], ["Mg", "4c", 0.25, 0.25, 0.25], ["Ir", "16e", 0.6244, 0.6244, 0.6244]], "relaxed_in": "r²SCAN", "starting_structure": "a calculated one from the Alexandria database"}, "ground_state": {"method": "r²SCAN", "program": "our DFT code", "energy_above_hull_meV_per_atom": 73, "magnetic_order": "none"}, "notes_on_the_results": {"notes": ["Within 1.5 eV of the Fermi level the density of states, per eV and atom and averaged over about 0.1 eV, is highest (1.90) at −0.75 eV. It stays above half of that from −1.13 to −0.48 eV. Within 1.5 eV of the Fermi level it is lowest (0.29) at +1.30 eV."]}, "run_times": {"this_property": ["Our DFT code, r²SCAN single point with density of states (6 atoms, 8×8×8 k-mesh, 15×15×15 k-mesh for the density of states): 33 s on 4 vCPUs (AMD EPYC)."]}}